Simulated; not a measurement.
{"formula": "OsSb2", "space_group": "Pnnm", "property": "an insulator's gap by self-consistent GW, the same whatever the starting functional", "method": {"name": "QSGW, starting from the crystal as relaxed in r²SCAN", "program": "VASP 6.6.1; our DFT code", "as_run": ["QSGW, by VASP on top of our DFT code's G₀W₀, on the structure that r²SCAN relaxed in our DFT code, without spin–orbit coupling or phonons. Starting from HSE06, the levels and orbitals are iterated in both G and the screening."], "by_quantity": ["band gap, least direct gap: QSGW"], "in_general": "Quasiparticle self-consistent GW iterates the levels and orbitals until they reproduce themselves, so it doesn't depend on the starting functional. Its screening lacks the attraction between electrons and holes and is too weak, so its gaps were 0.55 eV wider than measured ones on average over 154 crystals (Großmann and colleagues, 2025). Spin–orbit coupling and phonons, which both narrow gaps, are left out. Our DFT code calculates the first step and VASP the further cycles. Our own scripts extrapolate the first step in plane waves and k-points, add the cycles' change, corrected for their coarse mesh, and interpolate onto denser bands."}, "notes": ["QSGW, by VASP on top of our DFT code's G₀W₀, on the structure that r²SCAN relaxed in our DFT code, without spin–orbit coupling or phonons. Starting from HSE06, the levels and orbitals are iterated in both G and the screening."], "values": {"band_gap_by_QSGW_in_eV": 0.62, "least_direct_gap_by_QSGW_in_eV": 1.18}, "structure": {"cell": {"a": 5.967, "b": 6.723, "c": 3.243}, "sites": [["Os", "2a", 0, 0, 0], ["Sb", "4g", 0.1819, 0.3589, 0]], "relaxed_in": "r²SCAN", "starting_structure": "a measured one from the Crystallography Open Database"}, "notes_on_the_results": {"notes": ["Band gap by QSGW: 0.62 eV, indirect, from the zone-boundary point k = (0.5, 0.5, 0.5) to a point near k = (0, 0, 0.25). The least direct gap is 1.18 eV, at a point near k = (0, 0.23, 0.25). Here k is in the reciprocal axes of the conventional cell.", "Between the two edge states HSE06 gives a gap of 0.82 eV, one step of GW from it gives 0.79 and QSGW gives 0.62.", "Spin–orbit coupling widens r²SCAN's gap by 0.06 eV, which isn't included."], "on_the_method": {"caveats": ["The numerical error is about ±0.20 eV, its largest part from the wide broadening with which the cycles were run."], "uncertainty_of_the_calculation": {"band gap": "0.2 eV"}}}, "run_times": {"this_calculation": ["Our DFT code, G₀W₀@HSE06 quasiparticle energies with their ground state, 2 runs (6 atoms, 341 bands, 100 eV screening cutoff): 27 s (54 k-points) and 33 s (128 k-points) on 16 vCPUs.", "Our DFT code, G₀W₀@r²SCAN quasiparticle energies with their ground state, 4 runs (6 atoms, 6 k-points): from 7 s (341 bands, 100 eV screening cutoff) to 47 s (1,296 bands, 260 eV screening cutoff) on 4 vCPUs (Intel Xeon), summing to 83 s.", "Our DFT code, r²SCAN single point with band energies, 2 runs (6 atoms, 168 k-points): 9 s (bands at 2 k-points) and 10 s (bands at 38 k-points) on 4 vCPUs (Intel Xeon).", "Our DFT code, r²SCAN+SOC single point with band energies (6 atoms, 108 k-points, with a search for the band edges over many further k-points): 9 s on 16 vCPUs (AMD EPYC)."]}}